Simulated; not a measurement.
{"formula": "KCuF3", "space_group": "I4/mcm", "property": "effective masses", "method": {"name": "r²SCAN without spin–orbit coupling or phonons, as the bare bands' conductivity masses, averaged over each edge's carriers at 300 K", "program": "The DFT code and BoltzTraP2 26.3.1", "known_error": "We have no test on magnets or on bands as narrow as its electrons' and holes', whose masses depend strongly on the functional, and whose real carriers often hop as small polarons."}, "notes": ["A carrier's mass is the harmonic mean over directions.", "The distance to the next band is the least at one k-point, among the states within 0.1 eV of the edge.", "The moments are held in their order, which a real crystal may have lost at 300 K. Another order, even of nearly the same energy, can halve or double a heavy mass.", "The remaining notes are on the crystal's structure and ground state.", "r²SCAN can choose the wrong magnetic order, or give one to a crystal that really has none."], "caution": "Some of these results are doubtful; see the notes after them.", "values": {"electron_mass_mₑ": 3.2, "electron_masses_by_direction_mₑ": {"in the ab plane": 9.0, "along c": 1.4}, "electron_density_of_states_mass_mₑ": 7.9, "effective_density_of_conduction_states_at_300_K_per_cm3": 5.6e+20, "distance_to_the_next_conduction_band_of_its_spin_eV": 0.0, "hole_mass_mₑ": 3.2, "hole_masses_by_direction_mₑ": {"in the ab plane": 2.6, "along c": 6.0}, "hole_density_of_states_mass_mₑ": 11, "effective_density_of_valence_states_at_300_K_per_cm3": 9.4e+20, "distance_to_the_next_valence_band_of_its_spin_eV": 0.0}, "structure": {"cell": {"a": 5.828, "c": 7.812}, "sites": [["K", "4a", 0, 0, 0.25], ["Cu", "4d", 0, 0.5, 0], ["F", "4b", 0, 0.5, 0.25], ["F", "8h", 0.2287, 0.7287, 0]], "relaxed_in": "r²SCAN", "starting_structure": "a measured one from the Crystallography Open Database"}, "ground_state": {"method": "r²SCAN", "program": "dft", "energy_above_hull_meV_per_atom": 0, "magnetic_order": "antiferromagnetic"}, "notes_on_the_results": {"notes": ["The gap of these bands, 1.26 eV, is well under HSE06's, 4.43, but HSE06 can overstate the gaps of such compounds, so either may be the nearer.", "The magnetic cell is twice as large as the crystal's primitive cell. That folds the bands, so the next band can be the same one, brought from another wavevector.", "The remaining notes are on the crystal's structure and ground state.", "Without a U, the gap in r²SCAN of a compound with moments on an open d shell can be several times too narrow."]}, "run_times": {"this_property": ["r²SCAN single point with band energies, 7 runs (20 atoms, 150 k-points, spin-polarised): from 7 s (bands at 2 k-points) to 54 s (bands at 320 k-points) on 16 vCPUs (AMD EPYC), summing to 3.2 min.", "BoltzTraP2, band interpolation and Boltzmann transport (20 atoms, 10 bands, 662 irreducible k-points): 14 s on 4 vCPUs (Intel Xeon).", "Together these used 52 vCPU-minutes."]}}